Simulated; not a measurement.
{"formula": "Ga2SiS", "space_group": "I-42d", "property": "point defect", "of": {"defect": "Gd on Ga's site"}, "method": {"name": "HSE06 supercell at one k-point, with the atoms held where r²SCAN left them after a search in PBEsol, and corrected for its size, with the 4f electrons of Gd held in the core, as many as Gd³⁺ has", "program": "VASP 6.6.1, with our DFT code for the band gap and the permittivities, and pydefect 0.10.1 for the correction", "known_error": "This sort of defect wasn't checked systematically, but donors' levels deeper than 0.1 eV were 0.3 eV from measured ones on average, and anion vacancies' 0.5 eV; any level at which the 4f shell of Gd gains or loses an electron is missing, and so is any charge that needs one."}, "notes": ["Charges from +2 to −2 were calculated, in a supercell of 48 atoms whose images lie 10.4 Å apart. There, at one mean-value k-point, away from Γ, VASP relaxed 19 defect structures with PBEsol, and then, with r²SCAN, the best at each charge that the defect held. A relaxation stops, often at its first step in the second functional, once it is predicted to gain under 4 meV more in the first or 8 meV in the second, and that gain is counted. One that runs out of steps may have up to 50 meV left. The size correction (after Kumagai and Oba) uses a static permittivity of 13.5 to 14.8 by axis.", "The 4f electrons of Gd are held in the core, so any band edge, level or trapping that they would bring is left out.", "An electron that might trap itself beside it wasn't sought. This Gd has no valence electron left to give once the defect's charge is 0, so at +2 the further holes are on the host's atoms. Only the nearest neighbours are listed, so longer bonds may be left out.", "The remaining notes are on the crystal's structure and ground state.", "The gap in r²SCAN is typically 20 to 30% too narrow, by our tests."], "caution": "Some of these results are doubtful; see the notes after them.", "structure": {"cell": {"a": 5.536, "c": 11.236}, "sites": [["Ga", "8d", 0.2392, 0.25, 0.125], ["Si", "4a", 0, 0, 0], ["S", "4b", 0, 0, 0.5]], "relaxed_in": "r²SCAN", "starting_structure": "a calculated one from the Alexandria database"}, "values": {"host_band_gap_eV": 2.12, "stable_charges": [2, 0, -1], "transition_levels": [{"charges": "+2/0", "above_valence_band_eV": 0.55, "below_conduction_band_eV": 1.57}, {"charges": "0/-1", "above_valence_band_eV": 2.06, "below_conduction_band_eV": 0.06}]}, "ground_state": {"method": "r²SCAN", "program": "our DFT code", "energy_above_hull_meV_per_atom": 51, "magnetic_order": "none"}, "notes_on_the_results": {"notes": ["VASP then ran HSE06 on five of the defect's structures and on the perfect cell, with the atoms held. Those are the states that were stable in r²SCAN or might become so, and the hybrid hasn't tested any other charge. The valence-band top is the perfect cell's highest level, moved by r²SCAN's step from its k-point to the true top, and the gap of 2.1 eV is HSE06's by our DFT code.", "As the Fermi level rises through the gap, the defect's charge goes from +2 to 0, then −1. (+2/0) lies 0.55 eV above the valence-band top and 1.57 eV below the conduction-band bottom. It takes more than one electron at once (negative U), and there the charge +1 lies 0.11 eV higher. (0/−1) lies 2.06 eV above the valence-band top and 0.06 eV below the conduction-band bottom.", "Counting from the valence-band top, the study from r²SCAN's energies, in the same gap, has (+2/0) at 0.49 eV; (0/−1) at 2.02 eV.", "At a charge of 0, it has 2 S at 2.63 Å and 2 Si at 2.74 to 2.92 Å, where Ga had 2 Si at 2.38 Å and 2 S at 2.44 Å, and lies 1.0 Å off the site. At a charge of −1, with one unpaired electron and 51% of the atoms' spin on one Gd, it has 2 S at 2.64 Å and 2 Si at 2.85 Å, where Ga had 2 Si at 2.38 Å and 2 S at 2.44 Å, and lies 1.1 Å off the site. At a charge of +2, it has 2 S at 2.64 to 2.68 Å and 2 Si at 2.89 to 2.99 Å, where Ga had 2 Si at 2.38 Å and 2 S at 2.44 Å, and lies 0.9 Å off the site, and one Si atom has moved 1.1 Å away from the defect's site, and two Si have formed a bond of 2.48 Å.", "The level (0/−1) lies so near the conduction-band bottom that the charge −1 may not be stable."]}, "run_times": {"this_property": ["Our DFT code, r²SCAN single point (8 atoms, 75 k-points): 6 s on 4 vCPUs (AMD EPYC).", "Our DFT code, HSE06 single point with band energies (8 atoms, 75 k-points, bands at 2 k-points): 42 s on 16 vCPUs (AMD EPYC).", "Our DFT code, r²SCAN single point with band energies (8 atoms, 147 k-points, bands at 4 k-points): 6 s on 4 vCPUs (Intel Xeon 6975P-C).", "Our DFT code, r²SCAN DFPT Γ-point phonons, permittivity and Born charges with their ground state (8 atoms, 5×5×5 k-mesh, 9×9×9 k-mesh for the density and further k-points of its own for the field's response): 46 s on 16 vCPUs (AMD EPYC).", "pydefect, finite-size charge corrections, 25 runs: 2 to 4 s each on 4 vCPUs, summing to 62 s.", "Its runs, timed or not, include those on the perfect crystal, and the semilocal search for the defect's structures."]}}